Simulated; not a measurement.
{"formula": "MnInAlSe4", "space_group": "I-4", "property": "surface energy and band edges", "of": {"face": "(1 1 2)", "terminations": ["MnInAl, with 2 Se at 0.72 Å beneath it as cut", "2 Se, with 2 Se at 0.20 Å and MnInAl at 0.92 Å beneath it as cut"]}, "method": {"name": "r²SCAN+rVV10 on a slab", "program": "dft"}, "notes": ["The cut breaks 1.8 Al–Se (2.40 Å), 1.8 In–Se (2.60 Å) and 1.8 Mn–Se (2.53 Å) bonds per nm², for the two new faces together.", "The slab's two sides differ, so its energy and stress are their means, and any pair of numbers is in the order of the terminations.", "The slab is bare and stoichiometric. A learned potential (PET-OMat) chose its cut.", "The remaining notes are on the crystal's structure and ground state.", "Without a U, the gap in r²SCAN+rVV10 of a compound with moments on an open d shell can be several times too narrow.", "r²SCAN+rVV10 can choose the wrong magnetic order, or give one to a crystal that really has none."], "caution": "Some of these results are doubtful; see the notes after them.", "structure": {"cell": {"a": 5.818, "c": 10.932}, "sites": [["Mn", "2a", 0, 0, 0], ["In", "2b", 0, 0, 0.5], ["Al", "2c", 0, 0.5, 0.25], ["Se", "8g", 0.2473, 0.2433, 0.1401]], "relaxed_in": "r²SCAN+rVV10", "starting_structure": "a calculated one, made by putting other elements into a structure from the Materials Project or the Crystallography Open Database and relaxing it with the learned potential PET-OMat", "slab": {"atoms": 84, "thickness_A": 19.7, "surface_cell": {"a": 10.7, "b": 10.7, "gamma": 79.5}}}, "values": {"mean_surface_energy_J_per_m2": null, "ionisation_energy_eV": null, "electron_affinity_eV": null}, "ground_state": {"method": "r²SCAN+rVV10", "program": "dft", "energy_above_hull_meV_per_atom": 0, "magnetic_order": "antiferromagnetic"}, "notes_on_the_results": {"notes": ["As cut, the slab has an electric field inside, from a polar cut or from charge that passes between its sides, and it wasn't relaxed. Another termination of this face needn't have one. Such a field tilts a slab's levels, and makes its energy depend on its thickness. So its figures are unreliable, and none is given as a value."], "on_the_method": {"known_error": "None applies, since it gives no value."}}, "run_times": {"this_property": ["The learned potential PET-OMat, first guess at the structure, which DFT may not use (14 atoms): 13 s on 4 vCPUs (AMD EPYC).", "The learned potential PET-OMat, screening and relaxations of candidate slabs, 5 runs (at most 96 atoms): from 59 s (1 face) to 5.6 min (13 faces) on 16 vCPUs (AMD EPYC), summing to 11 min.", "r²SCAN+rVV10 single point, 27 runs (spin-polarised): from 11 s (14 atoms, 36 k-points) to 27 min (84 atoms, 30 k-points, cell with vacuum) on 16 vCPUs, summing to 3.0 h.", "r²SCAN+rVV10 single point (84 atoms, 36 k-points, spin-polarised, cell with vacuum): 12 min on 32 vCPUs (AMD EPYC).", "r²SCAN+rVV10 relaxation in a fixed cell, 2 runs (4 k-points, spin-polarised, cell with vacuum): 3.6 min (84 atoms, 7 steps) and 4.0 min (56 atoms, 8 steps) on 16 vCPUs (Intel Xeon).", "r²SCAN+rVV10 single point with band energies, 2 runs (spin-polarised): 16 s (14 atoms, 24 k-points, bands at 1 k-point) and 13 min (84 atoms, 9 k-points, bands at 14 k-points, cell with vacuum) on 16 vCPUs (Intel Xeon).", "HSE06 single point with band energies (14 atoms, 24 k-points, bands at 3 k-points, spin-polarised): 1.7 min on 16 vCPUs (Intel Xeon).", "HSE06 single point (56 atoms, 4 k-points, spin-polarised, cell with vacuum): 19 min on 16 vCPUs (Intel Xeon).", "Together these used 69 vCPU-hours.", "These runs were for 8 cuts of its faces together."]}}